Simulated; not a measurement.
{"material": "amorphous Ni₅₉Ti₂₅Nb₉Zr₇", "family": "amorphous metals", "design": {"base": "Ni", "second": "Nb", "second_percent": 9, "third": "Ti", "third_percent": 25, "fourth": "Zr", "fourth_percent": 7}, "nominal_atomic_percent": {"Nb": 9.0, "Ni": 59.0, "Ti": 25.0, "Zr": 7.0}, "method": "One cell of this glass, which learned potentials quenched from the melt and DFT then relaxed. One cell's values scatter about the glass's. So fast a quench leaves more disorder than a real glass has, and the composition may really crystallise or unmix. VASP then calculated the cells in r²SCAN at one k-point, without spin. A cell counts as relaxed if no force is over 0.15 eV/Å. For the moduli, our DFT code relaxed the atoms of this cell further, to a tolerance of 0.01 eV/Å, in r²SCAN at one k-point, at VASP's volume and with spin treated as in VASP. No atom moved by more than 0.03 Å. Our DFT code then relaxed the atoms again under each of six strains, at ±1%. A cell gives no moduli if an atom then moves by over 0.15 Å. One k-point is coarse for a metal, so a finer mesh could move the moduli either way. The moduli are Voigt's averages, an upper bound. Neighbours are counted within the mean of their solid-angle shells, and their means are over the atoms. The mean bond length averages each kind of bond's median. The formation energy is from the elements' crystals and molecules, whose runs had their own cutoff and k-meshes, with no correction.", "check_against_measurements": {"summary": "Against measurements on amorphous metals, this method's mean error, and its root-mean-square error in a change, were: density 3% high and 9% (31 cases); Young's modulus 9% low and 17% (58 cases, and 2 with no value). Over amorphous materials of all sorts, they were 1% high and 2% for 50 bond lengths, and 1% high and 13% for 53 coordination numbers. No formation energy or thermal conductivity was compared. Magnetisations were compared almost only for alloys rich in Fe, Co and Ni. The spins start parallel, so a dilute alloy can keep a moment here and really be no ferromagnet, as Co₄₅Y₅₅ did, with 0.12 T. Moduli for which DFT relaxed the atoms under strain, as here, weren't compared with measurements. In those that were, a learned potential proposed how the atoms shift, which relaxes them less fully, and so gives stiffer values. So this record's method is probably further below measured moduli, on average, than that comparison shows.", "properties": {"density": {"bar": "missed, with an error in a change of 9%, against a bar of 5.5% and 80% for predicting no change", "least_change_taken_as_resolved": "10%"}, "Young's modulus": {"bar": "unchecked", "least_change_taken_as_resolved": "22%"}}}, "atoms_in_the_cell": {"Nb": 8, "Ni": 58, "Ti": 25, "Zr": 7}, "density_g_per_cm3": 7.52, "youngs_modulus_gpa": 95.137, "mean_coordination": 12.102, "mean_bond_length_angstrom": 2.666, "formation_energy_ev_per_atom": -0.271, "bulk_modulus_gpa": 174.232, "shear_modulus_gpa": 33.76, "failures": [], "structure_from_the_learned_potential": {"cubic_cell_side_angstrom": 10.986, "positions_angstrom": {"Nb": [[6.634, 9.0, 9.516], [10.205, 7.486, 1.194], [0.885, 10.628, 4.727], [8.205, 4.974, 2.189], [4.383, 0.061, 9.234], [10.629, 6.625, 9.564], [7.129, 1.101, 8.167], [7.256, 9.257, 4.537]], "Ni": [[2.014, 1.49, 9.251], [5.386, 4.772, 6.463], [1.89, 8.159, 5.062], [0.631, 3.917, 5.529], [2.893, 0.326, 7.129], [7.891, 5.14, 6.563], [7.855, 2.591, 2.571], [9.709, 0.541, 6.687], [5.365, 9.214, 2.643], [9.647, 9.6, 5.412], [5.886, 10.889, 0.376], [10.654, 5.476, 2.664], [2.235, 9.952, 9.119], [3.633, 1.265, 0.29], [3.805, 6.567, 5.463], [5.69, 10.061, 7.212], [9.35, 9.777, 2.985], [8.441, 7.492, 5.706], [1.65, 7.161, 1.766], [8.358, 10.96, 10.033], [4.246, 8.418, 8.901], [10.87, 0.596, 2.305], [8.882, 4.572, 8.89], [5.039, 8.22, 0.349], [4.891, 8.672, 4.993], [1.682, 7.778, 8.332], [1.634, 5.955, 6.544], [2.124, 3.592, 7.542], [2.478, 1.846, 5.244], [3.691, 5.17, 3.298], [0.762, 9.875, 7.083], [4.495, 0.357, 2.379], [9.344, 3.57, 4.189], [0.989, 9.494, 2.189], [10.102, 10.009, 0.64], [8.644, 6.95, 8.068], [5.273, 6.337, 9.693], [5.685, 2.178, 9.882], [5.79, 4.292, 2.627], [9.106, 8.578, 9.925], [2.991, 9.86, 3.644], [4.261, 2.638, 3.689], [10.597, 5.113, 7.409], [10.399, 1.438, 10.948], [0.238, 1.984, 4.343], [1.623, 5.375, 9.029], [6.445, 6.688, 1.729], [7.263, 0.533, 5.793], [8.527, 7.25, 3.23], [3.565, 3.494, 1.56], [9.888, 4.964, 0.293], [1.392, 0.083, 0.249], [1.741, 3.575, 3.228], [6.846, 0.293, 3.103], [1.536, 2.509, 0.54], [6.057, 4.434, 0.153], [0.931, 8.676, 10.725], [9.574, 1.776, 8.722]], "Ti": [[1.467, 4.957, 0.92], [1.551, 5.887, 4.107], [10.758, 10.543, 9.235], [8.441, 9.497, 7.494], [10.77, 8.034, 3.864], [9.236, 3.054, 6.67], [3.665, 5.986, 7.85], [5.715, 2.186, 1.476], [6.411, 4.278, 8.521], [9.765, 5.639, 5.054], [4.348, 5.83, 1.059], [0.807, 1.623, 7.065], [7.691, 6.26, 10.438], [10.48, 2.944, 2.023], [0.196, 3.432, 9.532], [4.347, 2.35, 7.308], [3.309, 4.134, 5.413], [8.508, 0.7, 1.374], [9.057, 0.986, 4.229], [3.243, 9.708, 0.919], [2.737, 7.172, 10.409], [2.3, 1.215, 2.621], [3.259, 8.992, 6.805], [3.588, 7.67, 3.103], [10.816, 7.679, 6.749]], "Zr": [[6.619, 2.978, 4.908], [7.538, 8.961, 1.304], [6.216, 6.191, 4.317], [3.527, 3.678, 9.948], [8.179, 2.977, 10.678], [4.691, 0.297, 4.967], [6.141, 7.394, 7.106]]}}, "structure_relaxed_by_dft": {"cubic_cell_side_angstrom": 10.972, "positions_angstrom": {"Nb": [[6.776, 9.03, 9.449], [10.009, 7.563, 1.175], [1.019, 10.521, 4.633], [8.166, 4.99, 2.199], [4.389, 10.923, 9.251], [10.625, 6.527, 9.595], [7.071, 1.018, 8.322], [7.255, 9.399, 4.601]], "Ni": [[2.012, 1.449, 9.312], [5.389, 4.779, 6.459], [1.521, 7.814, 5.564], [0.611, 3.693, 5.768], [2.963, 0.42, 7.159], [7.847, 5.202, 6.7], [7.907, 2.637, 2.59], [9.731, 0.486, 6.66], [5.099, 8.434, 2.628], [9.707, 9.489, 5.376], [6.198, 0.248, 0.023], [10.587, 5.541, 2.542], [2.215, 9.884, 9.029], [3.752, 1.229, 0.324], [3.705, 6.581, 5.527], [5.584, 10.14, 7.074], [9.378, 9.816, 2.966], [8.305, 7.515, 5.69], [1.553, 7.116, 1.637], [8.518, 10.96, 10.065], [4.28, 8.426, 8.768], [0.084, 0.623, 2.279], [8.875, 4.546, 8.915], [5.103, 8.394, 0.16], [4.902, 8.723, 4.957], [1.681, 7.728, 8.165], [1.595, 5.71, 6.656], [2.329, 3.393, 7.603], [2.593, 1.857, 5.239], [3.4, 5.24, 3.264], [0.689, 9.775, 6.994], [4.904, 10.752, 2.003], [9.594, 3.553, 4.118], [0.99, 9.428, 2.238], [10.195, 10.012, 0.654], [8.493, 6.993, 8.162], [5.278, 6.384, 9.691], [5.604, 2.333, 9.821], [5.727, 4.399, 2.591], [9.192, 8.577, 9.926], [3.178, 9.96, 3.531], [4.278, 2.839, 3.739], [10.402, 5.121, 7.289], [10.523, 1.424, 10.853], [0.347, 1.874, 4.382], [1.606, 5.286, 8.984], [6.548, 6.73, 1.526], [7.22, 0.789, 5.879], [8.398, 7.365, 3.206], [3.611, 3.575, 1.561], [9.832, 4.905, 0.271], [1.485, 0.006, 0.241], [1.758, 3.413, 3.217], [7.014, 0.385, 3.178], [1.619, 2.442, 0.612], [5.953, 4.502, 0.197], [0.875, 8.551, 10.61], [9.557, 1.754, 8.686]], "Ti": [[1.447, 4.925, 0.902], [1.19, 5.559, 4.266], [10.807, 10.485, 9.177], [8.387, 9.564, 7.434], [10.786, 7.947, 3.84], [9.149, 3.001, 6.668], [3.686, 5.992, 7.827], [5.663, 2.104, 1.627], [6.384, 4.377, 8.57], [9.377, 5.61, 4.961], [4.278, 6.191, 1.257], [0.832, 1.535, 7.068], [7.719, 6.266, 10.426], [10.507, 2.96, 1.949], [0.21, 3.388, 9.547], [4.559, 2.279, 7.297], [3.284, 4.156, 5.485], [8.678, 0.745, 1.41], [9.134, 0.99, 4.305], [3.108, 9.442, 0.922], [2.716, 7.1, 10.228], [2.614, 1.157, 2.547], [3.233, 9.111, 6.612], [2.899, 7.713, 3.506], [10.535, 7.561, 6.888]], "Zr": [[6.69, 3.131, 4.863], [7.371, 9.188, 1.365], [5.975, 6.328, 4.175], [3.53, 3.749, 9.997], [8.111, 2.957, 10.695], [4.804, 0.441, 4.773], [6.073, 7.481, 7.019]]}}, "run_times": ["tight r²SCAN relaxation in our DFT code, 6 runs (98 to 102 atoms): 32 to 116 s each on 16 vCPUs (AMD EPYC, Intel Xeon).", "r²SCAN relaxations in our DFT code at a strain of each sign, 25 runs (98 to 102 atoms): 63 to 360 s each on 16 vCPUs (AMD EPYC, Intel Xeon)."]}